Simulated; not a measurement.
{"formula": "Mg2Au6Ga", "space_group": "P4_2/mnm", "property": "orbital make-up of the electronic states", "method": {"name": "r²SCAN, with Löwdin's projections of the states", "program": "our DFT code", "known_error": "In our tests on 61 crystals, our DFT code and VASP agreed within 0.05 eV on a centre and 1 point on a share nine times in ten, but another choice of orbitals often changes a share by 10 to 60% of itself, and typically moves a centre by 0.1 eV, or by 0.3 for an early metal's d and 0.7 for a metal's p."}, "notes": ["Our DFT code projects the states on free atoms' orbitals, made orthogonal by Löwdin's method, and our own script averages over energy, so counts and shares are approximate.", "A shell's centre is the mean energy of the middle 80% of its filled states, over all its element's atoms, and its marks are the means around their 10% and 90% points. Its count includes its share of the bonds, so a formally empty shell has one too.", "Energies are from the Fermi level, and states are counted down to −12 eV, or −17 for Ga 4s and Ga 4p. A shell may have gaps between its marks, so its centre is a mean and needn't be a level. Weight in a distant band can pull a mark far out, and the centre too.", "Densities of states are of both spins, and are converged to about 5%, except beside narrow peaks and in dips. Those at the Fermi level are averaged over about 0.1 eV, so beside a steep edge they take in its tail.", "These states are calculated without spin–orbit coupling, which would split Au 5d."], "caution": "Some of these results are doubtful; see the notes after them.", "values": {"filled_shells": {"Au 5d": {"electrons_per_atom": 9.8, "centre_eV": -4.92, "lower_mark_eV": -6.5, "upper_mark_eV": -3.2}, "Ga 4s": {"electrons_per_atom": 1.4, "centre_eV": -7.2, "lower_mark_eV": -9.9, "upper_mark_eV": -1.4}, "Ga 4p": {"electrons_per_atom": 2.8, "centre_eV": -4.32, "lower_mark_eV": -7.6, "upper_mark_eV": -0.7}}, "states_at_the_fermi_level_per_eV_per_atom": 0.22, "mean_states_per_eV_per_atom_in_ranges_from_the_fermi_level": {"−1.5 to 0 eV": 0.27, "−0.3 to 0 eV": 0.23, "0 to 0.3 eV": 0.24, "0 to 1.5 eV": 0.26}, "shares_at_the_fermi_level_percent": {"Ga 4p": 18, "Au 5d": 17, "Ga 4s": 4, "the rest": 60}, "states_at_the_fermi_level_per_eV_per_atom_of_its_element": {"Au 5d": 0.057, "Ga 4s": 0.084, "Ga 4p": 0.36}}, "structure": {"cell": {"a": 8.443, "c": 4.315}, "sites": [["Mg", "4f", 0.3002, 0.3002, 0], ["Au", "4g", 0.3705, 0.6295, 0], ["Au", "8i", 0.0273, 0.6726, 0], ["Ga", "2a", 0, 0, 0]], "relaxed_in": "r²SCAN", "starting_structure": "a calculated one from the Alexandria database"}, "ground_state": {"method": "r²SCAN", "program": "our DFT code", "energy_above_hull_meV_per_atom": 24, "magnetic_order": "none"}, "notes_on_the_results": {"notes": ["Within 1.5 eV of the Fermi level the density of states, per eV and atom and averaged over about 0.1 eV, is highest (0.32) at −1.35 eV. Within 1.5 eV of the Fermi level it is lowest (0.22) at the Fermi level.", "The rest of the states lies in shells that aren't named, such as most elements' outer s, or in no orbital, as between the atoms. At the Fermi level it is so large that the named shells are a poor description. Most metals' empty p shells aren't projected on, so their neighbours' counts and shares take in part of that weight."]}, "run_times": {"this_property": ["Our DFT code, r²SCAN single point with density of states (18 atoms, 200 k-points, 960-point k-mesh for the density of states): 48 s on 16 vCPUs (Intel Xeon)."]}}